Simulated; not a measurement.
{"formula": "CuB2O4", "space_group": "I-42d", "property": "the electronic and static permittivities, Born charges and optical vibrations at Γ", "method": {"name": "the dielectric response, starting from the crystal as relaxed in PBE0", "program": "our DFT code", "run_in": "PBE0", "as_run": ["Our DFT code calculated the response to a field and the vibrations at Γ by perturbation theory in PBE0, for the relaxed crystal, in its magnetic order and averaged over that order's domains. The force constants come from a coarser k-mesh than usual, on which soft polar vibrations come out too soft."], "by_quantity": ["birefringence: PBE0, of the electrons alone, at long wavelengths; in size", "refractive index: PBE0, of the electrons alone, at long wavelengths"], "in_general": "Perturbation theory gives the electronic permittivity and, except in most magnets, the Born charges. Where it can't take the ground state's functional, another stands in. Harmonic vibrations give the ions' part. Against measurements, r²SCAN's electronic permittivity was typically 5% off (HSE06's 2%), at worst 31% high or 66% low, and the top frequency 3%. Across 120 crystals, r²SCAN's static permittivity was typically 4% off below 20, and 21% above. Our DFT code gives the electrons' response and force constants. A repeat uses VASP. Our own scripts take slopes where runs give only forces or Berry phases, impose symmetry and sum rules, find the modes, and apply Gonze and Lee's formulas."}, "caution": "Some of these results are doubtful; see the notes after them.", "structure": {"cell": {"a": 11.477, "c": 5.626}, "sites": [["Cu", "4a", 0, 0, 0], ["Cu", "8d", 0.4183, 0.25, 0.125], ["B", "8d", 1, 0.25, 0.125], ["B", "16e", 0.1479, 0.6852, 0.447], ["O", "8d", 0.2528, 0.25, 0.125], ["O", "8d", 0.5841, 0.25, 0.125], ["O", "16e", 0.069, 0.6591, 0.2461], ["O", "16e", 0.0742, 0.1879, 0.2972]], "relaxed_in": "PBE0", "starting_structure": "a measured one from the Crystallography Open Database"}, "values": {"electronic_permittivity": 3.13, "static_permittivity": 5.8, "refractive_index": 1.77, "birefringence": 0.021, "lowest_optical_vibration_at_Γ_in_cm⁻¹": 112, "highest_vibration_at_Γ_without_the_longitudinal_shift_in_cm⁻¹": 1219, "highest_vibration_at_Γ_with_the_longitudinal_shift_in_cm⁻¹": 1242}, "notes_on_the_results": {"notes": ["Our DFT code calculated the response to a field and the vibrations at Γ by perturbation theory in PBE0, for the relaxed crystal, in its magnetic order and averaged over that order's domains. The force constants come from a coarser k-mesh than usual, on which soft polar vibrations come out too soft.", "Electronic permittivity ε∞, with the ions held: 3.16 in the plane of a and b and 3.08 along c, with a mean of 3.13. Well below the gap and above the vibrations, the mean gives a refractive index of 1.770, and the birefringence is 0.021, with the lower index for a field along c.", "Born charges in e, as means over directions, with their range over an element's sites: Cu +1.98 to +2.00, B +2.43 to +2.44, O −1.76 to −1.66.", "Static permittivity, with the ions free and the cell held: 5.71 in the plane of a and b and 5.89 along c, with a mean of 5.77. Of the 2.64 that the ions add to the mean, 0.34 comes from the vibration at 949 cm⁻¹ (kinetic energy 51% O and 49% B), 0.31 from that at 304 cm⁻¹ (57% O and 36% Cu) and 0.27 from that at 927 cm⁻¹ (55% O and 45% B). The lowest vibration that adds 0.1 or more is at 213 cm⁻¹ (58% O, 29% Cu and 13% B), and adds 0.11. The polar vibrations' mean frequency, weighted by what each adds and taken over inverse squares, is 419 cm⁻¹. That leaves out those under 213 cm⁻¹, which together add only 0.02.", "Optical vibrations at Γ, without the longitudinal shift, run from 112 to 1219 cm⁻¹, and number 123. The lowest one's kinetic energy is 74% Cu and 22% O, and the highest one's 78% B and 22% O. With the field that a long polar wave brings, the highest frequency in any direction is 1242 cm⁻¹, and that vibration's kinetic energy is 67% B and 33% O."]}, "run_times": {"this_calculation": ["Our DFT code, PBE0 DFPT Γ-point phonons with their ground state (42 atoms, 3×3×3 k-mesh, spin-polarised): 3.7 h on 32 vCPUs (AMD EPYC).", "Our DFT code, PBE0 single point (42 atoms, 24 k-points, spin-polarised): 2.0 min on 16 vCPUs (AMD EPYC).", "Our DFT code, PBE0 DFPT permittivity and Born charges with their ground state (42 atoms, 24 k-points, spin-polarised): 20 min on 32 vCPUs (AMD EPYC).", "Together these used 131 vCPU-hours."]}}